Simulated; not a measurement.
{"formula": "CoAl2Cl8", "space_group": "C2/c", "property": "refractive index and optical absorption", "method": {"name": "r²SCAN+U+rVV10 by independent particles, moved to HSE06's gap, without excitons, local fields, phonons or spin–orbit coupling", "program": "dft", "known_error": "We have no test on magnets, and in our tests on 54 other crystals with direct gaps over 1.2 eV, it missed the refractive index measured below the gap by 3% on average."}, "notes": ["In a magnet one shift for all transitions is crude, and those within an ion's own shell, which colour many such crystals, are missing. Local fields would lower the index and the absorption most for light polarised perpendicular to its chains.", "The onsets share the error of HSE06's gap. In our tests on 44 magnetic insulators of 3d metals, HSE06 missed the measured gap, mostly an edge of absorption, by 0.7 eV on average, and was usually too wide.", "The remaining notes are on the crystal's structure and ground state.", "In our tests on five chlorides and bromides, the gap in r²SCAN with a U was up to 1.5 eV too narrow.", "r²SCAN+U+rVV10 can choose the wrong magnetic order, or give one to a crystal that really has none."], "caution": "The crystal's structure or ground state is in some doubt; see the notes after the results.", "structure": {"cell": {"a": 16.837, "b": 7.454, "c": 11.563, "beta": 131.39}, "sites": [["Co", "4e", 0, -0.0076, 0.25], ["Al", "8f", 0.089, 0.2528, 0.5347], ["Cl", "8f", 0.0698, 0.2318, 0.1895], ["Cl", "8f", 0.0863, 0.2475, 0.7197], ["Cl", "8f", 0.1556, 0.0084, 0.5254], ["Cl", "8f", 0.1667, 0.4863, 0.5554]], "relaxed_in": "r²SCAN+U+rVV10 (U = 2.3 eV on Co)", "starting_structure": "a calculated one from the Materials Project"}, "values": {"refractive_index_at_long_wavelengths": 1.71, "electronic_permittivity": 2.92, "refractive_index_at_589_nm": 1.73, "refractive_index_at_589_nm_by_polarisation": {"perpendicular to the bc plane": 1.71, "along b": 1.73, "along c": 1.75}, "birefringence_at_long_wavelengths": 0.028, "birefringence_at_589_nm": 0.031, "abbe_number": 44, "onset_of_direct_absorption_at_1_per_μm_eV": 4.52, "onset_above_band_gap_eV": 0.21, "onset_of_direct_absorption_at_10_per_μm_eV": 5.32, "direct_absorption_at_589_nm_per_μm": 0, "efficiency_of_an_ideal_solar_cell_0.5_μm_thick_by_direct_absorption_percent": 0.0}, "ground_state": {"method": "r²SCAN+U+rVV10", "program": "dft", "energy_above_hull_meV_per_atom": 28, "magnetic_order": "antiferromagnetic", "kind_of_order_is_decided_in_this_method": false}, "notes_on_the_results": {"notes": ["Every transition is moved up by 1.11 eV, which makes the least direct gap 4.31 eV, as in HSE06. That is also its band gap.", "The transition across r²SCAN+U+rVV10's least direct gap, at Γ, is forbidden or nearly so: its Kane energy 2|p|²/m is under 0.01 eV. The first transition at that point whose mean Kane energy is 1 eV or more lies 2.69 eV higher.", "Some polarisation reaches 1 per μm at 4.45 eV, and at 4.55 eV all of them do, a spread of 0.11 eV. The first polarisation lies at 17° from c and the last at 56° from a, 59° apart.", "Up to 11 eV, the mean ε₂, smoothed, has peaks of 0.66 at 5.4 eV and 0.49 at 6.1 eV.", "The remaining notes are on the crystal's structure and ground state.", "The magnetic order is undecided, since the lowest states are too close to rank with confidence."]}, "run_times": {"this_property": ["HSE06 single point with band energies (22 atoms, 16 k-points, bands at 4 k-points, spin-polarised): 2.2 min on 16 vCPUs (AMD EPYC).", "r²SCAN+U+rVV10 single point with independent-particle optics, 2 runs (22 atoms, 75 k-points, spin-polarised): 2.0 min (1 k-point for the optics, 54 empty bands) and 19 min (110 empty bands) on 16 vCPUs (AMD EPYC).", "Together these used 6.3 vCPU-hours."]}}